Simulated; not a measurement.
{"formula": "Cd3ZnO4", "space_group": "P-43m", "property": "electronic permittivity and Born charges", "method": {"name": "HSE06 perturbation theory, with the ions held, on the structure from r²SCAN", "program": "dft", "known_error": "In our tests of HSE06 on 19 crystals without moments, the electronic permittivity was typically 2% from the measured one, and at worst 35% too low."}, "notes": ["The indices and the reflectance, at normal incidence, hold well below the gap and above the vibrations, and the polarisability is by Clausius and Mossotti's relation.", "Tensors have x along a and y in the plane of a and b, and a Born tensor is that of the atom at its site's listed position, with a row for each direction of the field.", "The structure's stability wasn't tested in HSE06.", "The remaining notes are on the crystal's structure and ground state.", "The gap of an oxide of Zn, Cd, In or tetravalent Sn in r²SCAN is often half the real one."], "caution": "Some of these results are doubtful; see the notes after them.", "values": {"electronic_permittivity": 4.63, "refractive_index": 2.15, "principal_refractive_indices": [2.152, 2.152, 2.152], "birefringence": 0.0, "reflectance_below_the_gap": 0.134, "electronic_polarisability_Å3_per_formula_unit": 15.7, "electronic_permittivity_tensor": [[4.63, 0, 0], [0, 4.63, 0], [0, 0, 4.63]], "born_charges_e": [{"site": "Cd", "mean": 2.28, "tensor": [[2.17, 0, 0], [0, 2.34, 0], [0, 0, 2.34]]}, {"site": "Zn", "mean": 2.21}, {"site": "O", "mean": -2.26, "tensor": [[-2.26, -0.02, -0.02], [-0.02, -2.26, -0.02], [-0.02, -0.02, -2.26]]}]}, "structure": {"cell": {"a": 4.935}, "sites": [["Cd", "3c", 0, 0.5, 0.5], ["Zn", "1a", 0, 0, 0], ["O", "4e", 0.2317, 0.2317, 0.2317]], "relaxed_in": "r²SCAN", "starting_structure": "a calculated one from the Alexandria database"}, "ground_state": {"method": "r²SCAN", "program": "dft", "energy_above_hull_meV_per_atom": 85, "magnetic_order": "none"}, "notes_on_the_results": {"notes": ["Where the gap without exact exchange is narrow or closed, as it is here, HSE06's electronic permittivity can be far off.", "The remaining notes are on the crystal's structure and ground state.", "Another structure of this formula, one from Alexandria in space group Pmn2_1, lies 22 meV per atom below the crystal."]}, "run_times": {"this_property": ["HSE06 single point (8 atoms, 5×5×5 k-mesh): 11 s on 16 vCPUs (AMD EPYC).", "HSE06 DFPT permittivity and Born charges with their ground state (8 atoms, 5×5×5 k-mesh, 8×8×8 k-mesh for the field's response in a reduced basis, 12×12×12 k-mesh for the sum of the electric susceptibility, 3×3×3 k-mesh for the exact exchange in that response): 5.4 min on 16 vCPUs (AMD EPYC).", "Together these used 90 vCPU-minutes."]}}